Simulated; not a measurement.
{"formula": "Pd2Cu2Zn7", "space_group": "Imm2", "property": "Bader charges", "method": {"name": "r²SCAN, with Bader's analysis of the density", "program": "our DFT code", "known_error": "In our tests on over 100 crystals, our DFT code's and VASP's mean charges of an element differed by 0.01 e in the median, and by about 0.3 e at most, in perchlorates, where our DFT code's match a calculation with all the electrons."}, "notes": ["Sites are numbered by element in the order of the structure's list, and are given only where an element's atoms differ by 0.05 e or more.", "A Bader charge is not an oxidation state: in a salt it's usually smaller, and in an alloy it also counts how the atoms share the space.", "Our own script averages the atoms' charges, and gives any maximum of the density on a bond between two like atoms of a non-metal or metalloid to those atoms.", "Electrons between the atoms, as in an electride, count as an atom's unless the density has a maximum there."], "values": {"mean_charges_e": {"Pd": -0.7, "Cu": -0.17, "Zn": 0.25}, "charges_of_unlike_sites_e": {"Zn1": 0.17, "Zn2": 0.26, "Zn3": 0.21, "Zn4": 0.3}, "mean_basin_volumes_Å3": {"Pd": 17.9, "Cu": 13.1, "Zn": 13.0}}, "structure": {"cell": {"a": 4.155, "b": 10.843, "c": 6.779}, "sites": [["Pd", "4d", 0, 0.2224, 0], ["Cu", "2a", 0, 0, 0.2538], ["Cu", "2b", 0, 0.5, 0.0053], ["Zn", "2a", 0, 0, 0.8875], ["Zn", "4d", 0, 0.1348, 0.5536], ["Zn", "4d", 0, 0.357, 0.3078], ["Zn", "4d", 0, 0.37, 0.6968]], "relaxed_in": "r²SCAN", "starting_structure": "a calculated one from the Alexandria database"}, "ground_state": {"method": "r²SCAN", "program": "our DFT code", "energy_above_hull_meV_per_atom": 58, "magnetic_order": "none"}, "run_times": {"this_property": ["Our DFT code, r²SCAN single point with Bader charges (11 atoms, 576 k-points): 84 s on 4 vCPUs (Intel Xeon)."]}}